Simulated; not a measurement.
{"formula": "Nd3SbO7", "space_group": "Cmcm", "property": "Mössbauer parameters", "of": {"nucleus": "121Sb"}, "method": {"name": "r²SCAN", "program": "our DFT code", "known_error": "In our tests its isomer shifts missed 16 measured ones by 0.5 mm/s on average, and its quadrupole couplings missed 83 measured ones of various elements, three of them Sb's, by 10% in the median."}, "notes": ["The parameters are for atoms at rest. Velocities are for the γ ray of 37.13 keV. The coupling is eQVzz, for the ground level's tabulated quadrupole moment Q of −543 mb (Stone, IAEA, INDC(NDS)-0833, 2021).", "The isomer shift is against InSb, from the density at the nucleus by a straight line that is fitted to the measured shifts of 16 sites. In our tests that line put InSb itself at +0.47 mm/s, and not at zero. How well it ranks similar crystals hasn't been tested. Any hyperfine field from the 4f moments of Nd is left out.", "Spin–orbit coupling is left out, which can move the gradients at and beside Sb. In our tests it moved some heavy elements' by next to nothing, and Bi's in Bi₂Se₃ by over half.", "The remaining notes are on the crystal's structure and ground state.", "Nd is calculated as trivalent, with its 4f electrons held in the core, so their moment and levels are left out. Its PAW file is pslibrary's, regenerated with an added f projector that was set by agreement with VASP.", "The gap in r²SCAN is usually too narrow, but the 4f levels that are left out, above all Pr's and Tb's, can really lie inside a wide gap, and make the real one narrower still.", "The ground state's values with spin–orbit coupling are our DFT code's without it, plus the changes that VASP finds in r²SCAN, since our DFT code can't add it with our PAW files that hold 4f electrons in the core."], "structure": {"cell": {"a": 10.939, "b": 7.546, "c": 7.664}, "sites": [["Nd", "4a", 0, 0, 0], ["Nd", "8g", 0.2267, 0.2939, 0.25], ["Sb", "4b", 0, 0.5, 0], ["O", "4c", 0, 0.4206, 0.25], ["O", "8g", 0.1317, 0.0212, 0.25], ["O", "16h", 0.1258, 0.3144, 0.5345]], "relaxed_in": "r²SCAN", "starting_structure": "a calculated one from the Materials Project"}, "values": {"sites": {"Sb": {"isomer_shift_mm_per_s": 8.08, "quadrupole_coupling_mm_per_s": -5.0, "Vzz_1e21_V_per_m2": 11.4, "asymmetry": 0.13, "Vzz_axis": "towards a neighbouring O"}}}, "ground_state": {"method": "r²SCAN", "program": "our DFT code", "energy_above_hull_meV_per_atom": 0, "magnetic_order_without_4f_moments": "none"}, "notes_on_the_results": {"notes": ["By Löwdin's projections, Sb's valence shell holds 0.98 s and 1.80 p electrons, of which the p orbital along the axis of Vzz holds 0.59 electrons, and the two across it 0.60 each on average. These counts move charge from anions to cations, so they compare only between sites with like neighbours, and to about 0.03 electron. In our tests an imbalance of under 0.2 electron followed the gradient poorly. In a few test crystals an s electron was worth about −19 mm/s of shift, and a p electron +1."]}, "run_times": {"this_property": ["Our DFT code, r²SCAN single point with electric field gradients (22 atoms, 128 k-points): 28 s on 4 vCPUs (AMD EPYC).", "Our DFT code, r²SCAN single point (22 atoms, 128 k-points): 41 s on 4 vCPUs (AMD EPYC).", "Together these used 4.6 vCPU-minutes."]}}